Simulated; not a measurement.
{"formula": "NaTl5Br6", "space_group": "C2/m", "property": "band gap", "method": {"name": "HSE06, without phonons or spin–orbit coupling, but for the values that name the coupling", "program": "dft", "known_error": "In our tests on ten halides of Tl or Pb, HSE06 without spin–orbit coupling missed the measured gap by 0.3 eV on average, either way."}, "notes": ["The change that spin–orbit coupling makes to the gap is from HSE06 made self-consistent with it.", "In our tests on five halides of Tl or Pb, HSE06's gap with the coupling was 0.4 to 1.0 eV narrower than the measured one.", "Coordinates of k are in the reciprocal axes of the conventional cell."], "values": {"band_gap_eV": 3.05, "gap_type": "indirect", "valence_top_at": "zone-boundary point k = (0, 1, 0)", "conduction_bottom_at": "zone-boundary point k = (0.5, 0.5, −0.5)", "least_direct_gap_eV": 3.1, "least_direct_gap_at": "zone-boundary point k = (0.5, 0.5, −0.5)", "band_gap_with_spin_orbit_eV": 2.81, "least_direct_gap_with_spin_orbit_eV": 2.86}, "structure": {"cell": {"a": 8.046, "b": 13.568, "c": 7.907, "beta": 108.93}, "sites": [["Na", "2a", 0, 0, 0], ["Tl", "2d", 0, 0.5, 0.5], ["Tl", "4g", 0, 0.3375, 0], ["Tl", "4h", 0, 0.176, 0.5], ["Br", "4i", 0.223, 0, 0.7452], ["Br", "8j", 0.2273, 0.154, 0.2284]], "relaxed_in": "r²SCAN+rVV10", "starting_structure": "a calculated one from the Alexandria database"}, "ground_state": {"method": "r²SCAN+rVV10", "program": "dft", "energy_above_hull_meV_per_atom": 35, "band_gap_eV": 2.63, "band_gap_with_spin_orbit_eV": 2.39, "magnetic_order": "none"}, "run_times": {"this_property": ["HSE06 single point with band energies, 2 runs (12 atoms): 13 s (12 k-points, bands at 1 k-point) and 15 s (3×3×3 k-mesh, bands at 5 k-points) on 16 vCPUs (Intel Xeon).", "HSE06+SOC single point with band energies (12 atoms, 12 k-points, bands at 1 k-point): 71 s on 16 vCPUs (Intel Xeon).", "Together these used 26 vCPU-minutes."]}}